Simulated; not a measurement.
{"formula": "TlAgHgBr4", "space_group": "P2_1/m", "property": "electric field gradients and quadrupole couplings", "method": {"name": "r²SCAN+rVV10", "program": "dft", "known_error": "These runs use's own PAW data, which differ from the ground state's."}, "notes": ["The gradients are for atoms at rest. Vzz is the tensor's principal value of largest size. A coupling is the size of eQVzz/h, for the isotope's tabulated quadrupole moment Q (Stone, IAEA, INDC(NDS)-0833, 2021). A site's number counts its element's sites in the structure's order.", "Spin–orbit coupling is left out, which can move the gradients at and beside Tl and Hg. In our tests it moved some heavy elements' by next to nothing, and Bi's in Bi₂Se₃ by over half.", "We haven't compared a gradient at Tl and Hg with measurement, so the known error doesn't cover it.", "The remaining notes are on the crystal's structure and ground state.", "r²SCAN+rVV10 puts Cu's and Ag's filled d levels too high, so such a compound's gap is typically 1 to 2 eV too narrow, and can close."], "caution": "The crystal's structure or ground state is in some doubt; see the notes after the results.", "values": {"sites": {"Tl": {"Vzz_1e21_V_per_m2": -7.02, "asymmetry": 0.63}, "Ag": {"Vzz_1e21_V_per_m2": -6.83, "asymmetry": 0.34}, "Hg": {"Vzz_1e21_V_per_m2": 32.9, "asymmetry": 0.75, "Vzz_axis": "at 85° to its shortest bond (to Br)", "isotope": "201Hg", "quadrupole_coupling_size_MHz": 308, "highest_NQR_line_MHz": 168}, "Br1": {"Vzz_1e21_V_per_m2": 38.3, "asymmetry": 0.55, "isotope": "79Br", "quadrupole_coupling_size_MHz": 286, "highest_NQR_line_MHz": 150}, "Br2": {"Vzz_1e21_V_per_m2": 18.3, "asymmetry": 0.11, "isotope": "79Br", "quadrupole_coupling_size_MHz": 137, "highest_NQR_line_MHz": 68.6}, "Br3": {"Vzz_1e21_V_per_m2": 21.6, "asymmetry": 0.33, "isotope": "79Br", "quadrupole_coupling_size_MHz": 161, "highest_NQR_line_MHz": 82.1}}}, "structure": {"cell": {"a": 6.433, "b": 7.212, "c": 9, "beta": 99.38}, "sites": [["Tl", "2e", 0.206, 0.25, 0.0413], ["Ag", "2e", 0.3963, 0.25, 0.6978], ["Hg", "2e", 0.8175, 0.25, 0.5669], ["Br", "2e", 0.4494, 0.25, 0.4092], ["Br", "2e", 0.6717, 0.25, 0.9393], ["Br", "4f", 0.0689, -0.0049, 0.712]], "relaxed_in": "r²SCAN+rVV10", "starting_structure": "a calculated one from the Alexandria database"}, "ground_state": {"method": "r²SCAN+rVV10", "program": "dft", "energy_above_hull_meV_per_atom": 52, "magnetic_order": "none"}, "notes_on_the_results": {"notes": ["The remaining notes are on the crystal's structure and ground state.", "The crystal's relaxation moved far from the starting structure."]}, "run_times": {"this_property": ["r²SCAN+rVV10 single point with electric field gradients (14 atoms, 96 k-points): 62 s on 4 vCPUs (Intel Xeon)."]}}